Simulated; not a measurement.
{"formula": "(AsCl4)(AsF6)", "space_group": "P4/n", "property": "orbital make-up of the electronic states", "method": {"name": "r²SCAN+rVV10, with Löwdin's projections of the states", "program": "our DFT code", "known_error": "In our tests on 61 crystals, our DFT code and VASP agreed within 0.05 eV on a centre and 1 point on a share nine times in ten, but another choice of orbitals often changes a share by 10 to 60% of itself, and typically moves a centre by 0.1 eV, or by 0.3 for an early metal's d and 0.7 for a metal's p."}, "notes": ["Our DFT code projects the states on free atoms' orbitals, made orthogonal by Löwdin's method, and our own script averages over energy, so counts and shares are approximate.", "A shell's centre is the mean energy of the middle 80% of its filled states, over all its element's atoms, and its marks are the means around their 10% and 90% points. Its count includes its share of the bonds, so a formally empty shell has one too.", "What a shell has below the lowest energy that is counted, as in the 2s bands of N, O and F, is left out, so its count can be short.", "Energies are from the valence-band top, and states are counted down to −12 eV, or −17 for As 4s. A shell may have gaps between its marks, so its centre is a mean and needn't be a level. Weight in a distant band can pull a mark far out, and the centre too.", "The shares of the highest filled and the lowest empty state are means over any states that are degenerate with them. Those within 0.3 eV can differ, since a flatter band nearby can outweigh that state.", "The rest of the states lies in shells that aren't named, such as most elements' outer s, or in no orbital, as between the atoms.", "The remaining notes are on the crystal's structure and ground state.", "In a crystal of molecules, the gap in r²SCAN+rVV10 was typically 35 to 45% narrower than by G₀W₀ in our tests."], "values": {"filled_shells": {"As 4s": {"electrons_per_atom": 0.9, "centre_eV": -11.03, "lower_mark_eV": -16.4, "upper_mark_eV": -8.4}, "As 4p": {"electrons_per_atom": 1.2, "centre_eV": -4.35, "lower_mark_eV": -4.8, "upper_mark_eV": -3.3}, "Cl 3p": {"electrons_per_atom": 5.0, "centre_eV": -1.4, "lower_mark_eV": -4.4, "upper_mark_eV": -0.2}, "F 2p": {"electrons_per_atom": 5.6, "centre_eV": -1.87, "lower_mark_eV": -4.8, "upper_mark_eV": -0.4}}, "shares_within_0.3_eV_of_the_valence_band_top_percent": {"Cl 3p": 76, "F 2p": 23}, "shares_within_0.3_eV_of_the_conduction_band_bottom_percent": {"Cl 3p": 62, "As 4s": 33, "F 2p": 1, "the rest": 4}, "shares_of_the_highest_filled_state_percent": {"Cl 3p": 72, "F 2p": 27}, "shares_of_the_lowest_empty_state_percent": {"Cl 3p": 61, "As 4s": 33, "F 2p": 1, "the rest": 4}}, "structure": {"origin_choice": 2, "cell": {"a": 8.537, "c": 6.118}, "sites": [["As", "2a", 0.25, 0.75, 0], ["As", "2c", 0.25, 0.25, 0.3168], ["Cl", "8g", 0.059, 0.7063, 0.2001], ["F", "2c", 0.25, 0.25, 0.0354], ["F", "2c", 0.25, 0.25, 0.6024], ["F", "8g", 0.0593, 0.3233, 0.3193]], "relaxed_in": "r²SCAN+rVV10", "starting_structure": "a measured one from the Crystallography Open Database"}, "ground_state": {"method": "r²SCAN+rVV10", "program": "our DFT code", "energy_above_hull_meV_per_atom": 0, "magnetic_order": "none"}, "notes_on_the_results": {"notes": ["The remaining notes are on the crystal's structure and ground state.", "Its volume ends 7% smaller than in the measured structure from which it began. The calculation leaves out thermal and zero-point expansion."]}, "run_times": {"this_property": ["Our DFT code, r²SCAN+rVV10 single point with density of states (24 atoms, 36 k-points, 441-point k-mesh for the density of states): 25 s on 16 vCPUs (AMD EPYC)."]}}